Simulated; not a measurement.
{"formula": "MoPd4Cu", "space_group": "Pmmm", "property": "plasma frequency and Fermi velocity", "method": {"name": "r²SCAN", "program": "The DFT code and BoltzTraP2 26.3.1", "known_error": "In our tests on 28 metals, its plasma frequencies missed the measured ones by 13% in the median and were mostly too high, most of all in the magnets Fe and FeSn, at 1.7 and 2.6 times the measured."}, "notes": ["BoltzTraP2 interpolated the bands from 972 irreducible k-points. The sums over the Fermi surface are at 300 K, without spin–orbit coupling. The plasma frequency is Drude's, unscreened. All electrons are taken to have one mean free path λ, which isn't calculated. Correlations that make electrons heavier are left out."], "structure": {"cell": {"a": 2.738, "b": 3.916, "c": 8.063}, "sites": [["Mo", "1a", 0, 0, 0], ["Pd", "2q", 0, 0, 0.3345], ["Pd", "2t", 0.5, 0.5, 0.167], ["Cu", "1h", 0.5, 0.5, 0.5]], "relaxed_in": "r²SCAN", "starting_structure": "a calculated one from the Alexandria database"}, "values": {"plasma_frequency_eV": 5.04, "rms_fermi_velocity_1e5_m_per_s": 4.98, "resistivity_times_mean_free_path_1e-16_ohm_m2": 10.3, "lowest_plasma_frequency_eV": 4.04, "highest_plasma_frequency_eV": 6.35, "resistivity_times_mean_free_path_along_best_axis_1e-16_ohm_m2": 6.88, "resistivity_times_mean_free_path_along_worst_axis_1e-16_ohm_m2": 16.3}, "ground_state": {"method": "r²SCAN", "program": "dft", "energy_above_hull_meV_per_atom": 22, "magnetic_order": "none"}, "notes_on_the_results": {"notes": ["The plasma frequency is 6.35 eV along a, 4.42 along b and 4.04 along c, with a root mean square of 5.04. On their own k-mesh, these sums have 0.56 states per eV and atom at the Fermi level.", "The resistivity times λ is 6.88 × 10⁻¹⁶ Ω m² along a, 12.0 along b and 16.3 along c, with a harmonic mean of 10.3."]}, "run_times": {"this_property": ["r²SCAN single point with band energies, 3 runs (6 atoms, 512 k-points): from 20 s (bands at 165 k-points) to 28 s (bands at 320 k-points) on 4 vCPUs (AMD EPYC), summing to 75 s.", "r²SCAN single point with band energies, 2 runs (6 atoms, 512 k-points): 8 s (bands at 396 k-points) and 15 s (bands at 972 k-points) on 16 vCPUs (AMD EPYC).", "BoltzTraP2, band interpolation and Boltzmann transport, 3 runs (6 atoms, 8 bands): from 9 s (396 irreducible k-points) to 10 s (972 irreducible k-points) on 4 vCPUs (Intel Xeon), summing to 29 s.", "Together these used 13 vCPU-minutes."]}}